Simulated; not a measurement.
{"formula": "ZnTiN2", "space_group": "I-42d", "property": "elastic stiffness", "method": {"name": "r²SCAN, from the stresses under strains of about 1% with the atoms relaxed, at 0 K", "program": "dft", "known_error": "In our tests of r²SCAN on semiconductors and insulators without moments, the bulk modulus was typically 6% from the measured one (167 crystals), and the shear modulus 4%, mostly too high (57)."}, "notes": ["The constants are the independent ones, in Voigt's notation, with x along a and y in the plane of a and b.", "The first three moduli are a polycrystal's, as Hill's means of Reuss's and Voigt's bounds, and they give the sound speeds and the Debye temperature. The hydrostatic bulk modulus is a single crystal's, in the limit of zero pressure. The minimum conductivity is Cahill's estimate of what vibrations alone would carry in the same solid fully disordered, at high temperature, and isn't the crystal's.", "An elastically stable crystal can still have unstable vibrations.", "The remaining notes are on the crystal's structure and ground state.", "The gap in r²SCAN is typically 20 to 30% too narrow, by our tests."], "values": {"bulk_modulus_GPa": 172, "shear_modulus_GPa": 63.2, "young_modulus_GPa": 169, "poisson_ratio": 0.34, "elastically_stable": true, "elastic_constants_GPa": {"C11": 223, "C12": 139, "C13": 148, "C33": 234, "C44": 87.6, "C66": 79.5}, "density_g_per_cm3": 4.91, "hydrostatic_bulk_modulus_GPa": 172, "bulk_modulus_bounds_GPa": [172, 172], "shear_modulus_bounds_GPa": [59.1, 67.3], "universal_anisotropy_index": 0.69, "bulk_over_shear_modulus": 2.72, "young_moduli_along_x_y_z_GPa": [114, 114, 112], "linear_compressibilities_along_x_y_z_per_TPa": [2.11, 2.11, 1.61], "longitudinal_sound_speed_km_per_s": 7.23, "transverse_sound_speed_km_per_s": 3.59, "mean_sound_speed_km_per_s": 4.03, "debye_temperature_K": 524, "minimum_lattice_thermal_conductivity_W_per_m_K": 1.5}, "structure": {"cell": {"a": 4.576, "c": 9.133}, "sites": [["Zn", "4a", 0, 0, 0], ["Ti", "4b", 0, 0, 0.5], ["N", "8d", 0.2726, 0.25, 0.125]], "relaxed_in": "r²SCAN", "starting_structure": "a calculated one from the Alexandria database"}, "ground_state": {"method": "r²SCAN", "program": "dft", "energy_above_hull_meV_per_atom": 11, "magnetic_order": "none"}, "notes_on_the_results": {"notes": ["The remaining notes are on the crystal's structure and ground state.", "The crystal lies 11 meV per atom above another structure of this formula, one from the Materials Project in space group Pna2_1."]}, "run_times": {"this_property": ["r²SCAN relaxation in a fixed cell for the elastic constants, 2 runs (8 atoms, 200 k-points, 5 steps): 11 to 12 s each on 16 vCPUs (AMD EPYC).", "r²SCAN relaxation in a fixed cell for the elastic constants, 2 runs (8 atoms, 200 k-points, 4 steps): 27 to 28 s each on 4 vCPUs (AMD EPYC).", "Together these used 9.8 vCPU-minutes."]}}